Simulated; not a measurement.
{"formula": "K2NaUBr8", "space_group": "P2/m", "property": "relaxed structure and formation energy", "method": {"name": "r²SCAN+U (U = 1 eV on uranium)", "program": "dft", "known_error": "On oxides and halides of Ce and uranium in our tests, it missed measured formation enthalpies by 0.04 eV per atom on average."}, "notes": ["A learned potential took the relaxation's first steps, and DFT finished it. No distortion of lower symmetry was looked for, except any that an order of spins or orbitals brings, so the crystal may be unstable against one.", "The values with spin–orbit coupling rest on a further run, with no atom moved and the spins started along c. All the others leave it out.", "The hull is built from a list of measured and predicted phases of these elements, in the same method. Most of those were relaxed by a learned potential and then loosely by DFT, which in a few left the potential's cell as it was.", "The energies of the metals with a U, and of O₂, F₂ and Cl₂, each have a shift that is fitted to measured formation enthalpies.", "A label such as Br1 counts that element's sites, in the structure's order.", "The formation energy is relative to bcc K, bcc Na, uranium's fitted energy and solid Br₂.", "Our list of phases has no other structure of this formula, so none was compared.", "The moments on uranium are the spins alone, without the orbital moment, which opposes the spin and is usually as large or larger. The real moments on uranium, and their order, may be quite different, or they may vanish.", "Uranium has no stable isotope, so this crystal is radioactive.", "The formation energy isn't corrected for spin–orbit coupling.", "In our tests on UO₂, CeO₂ and CeF₃, the gap in r²SCAN+U was about 1 to 3 eV too narrow (against the measured gaps in Chen and Kaltsoyannis, J. Phys. Chem. C 126, 11426, 2022; Lukens et al., Chemical Science, 2023; and Itoh et al., Journal of Luminescence, 2009).", "With spin–orbit coupling a gap in r²SCAN+U is usually too narrow, so it needn't be nearer the real one than the gap without.", "r²SCAN+U can choose the wrong magnetic order, or give one to a crystal that really has none."], "caution": "Some of these results are doubtful; see the notes after them.", "structure": {"cell": {"a": 6.6, "b": 9.49, "c": 7.597, "beta": 92.62}, "sites": [["K", "2i", 0, 0.2313, 0], ["Na", "1g", 0.5, 0, 0.5], ["U", "1h", 0.5, 0.5, 0.5], ["Br", "2m", 0.2248, 0, 0.2234], ["Br", "2n", 0.2697, 0.5, 0.1936], ["Br", "4o", 0.2651, 0.2973, 0.6304]], "relaxed_in": "r²SCAN+U (U = 1 eV on uranium)", "before_relaxation": {"source": "a calculated one from the Alexandria database", "space_group": "P2/m", "cell": {"a": 6.96, "b": 9.905, "c": 7.464, "beta": 94.91}, "sites": [["K", "2i", 0, 0.227, 0], ["Na", "1g", 0.5, 0, 0.5], ["U", "1h", 0.5, 0.5, 0.5], ["Br", "2m", 0.238, 0, 0.2094], ["Br", "2n", 0.2704, 0.5, 0.1861], ["Br", "4o", 0.2799, 0.3062, 0.631]]}}, "values": {"formation_energy_eV_per_atom": -1.601, "energy_above_hull_meV_per_atom": 82, "band_gap_eV": 0.77, "gap_is_direct": false, "least_direct_gap_eV": 0.8, "density_g_per_cm3": 3.42, "volume_Å3_per_atom": 39.61, "magnetic_order": "ferromagnetic", "kind_of_order_is_decided_in_this_method": false, "net_moment_μB_per_formula_unit": 1.0, "band_gap_with_spin_orbit_eV": 0.66, "dimensions_of_bonding": 3, "is_polar": false, "nearest_neighbours_Å": {"U–Br": 2.69, "Na–Br": 2.71, "K–Br": 3.11}, "neighbours": {"K": "6 Br (2 at 3.11, 2 at 3.40 and 2 at 3.43 Å) [KBr₆ octahedron, uneven bonds, angles 78 to 109°]", "Na": "6 Br (2 at 2.71 and 4 at 3.39 Å, the nearest two 180° apart)", "U": "6 Br (4 at 2.69 and 2 at 2.72 Å) [UBr₆ octahedron]", "Br1": "1 Na at 2.71 Å and 2 K at 3.11 Å", "Br2": "1 U at 2.72 Å and 2 K at 3.40 Å", "Br3": "1 U at 2.69 Å, 1 Na at 3.39 Å and 1 K at 3.43 Å"}, "lowest_mixture_of_other_formulas": [{"formula": "K2UBr6", "space_group": "P2_1/c", "share_of_atoms": 0.5, "formation_energy_eV_per_atom": -1.836, "structure_is_from": "Alexandria"}, {"formula": "KUBr6", "space_group": "Cc", "share_of_atoms": 0.222, "formation_energy_eV_per_atom": -1.567, "structure_is_by_analogy": true}, {"formula": "NaBr", "space_group": "Fm-3m", "share_of_atoms": 0.167, "formation_energy_eV_per_atom": -1.807, "structure_is_from": "the Materials Project"}, {"formula": "KBr3", "space_group": "Pnma", "share_of_atoms": 0.111, "formation_energy_eV_per_atom": -1.037, "structure_is_by_analogy": true}], "energy_above_that_mixture_meV_per_atom": 82}, "notes_on_the_results": {"notes": ["Another state ties with parallel spins, which are shown by convention.", "The lowest orders that were compared lie within 1 meV per magnetic atom of each other, so in this method the crystal would order only below about 10 K, if at all, unless other pairs of spins couple more strongly.", "Through its 6 Br, Na shares edges with 2 U. Through its 6 Br, U shares edges with 2 Na. That count leaves out K.", "The magnetic order is undecided, since the lowest states are too close to rank with confidence.", "Occupations of the f shells' natural orbitals, out of 1 for each spin, with U = 1 eV on uranium: U, majority 1.00, 0.29 × 2, 0.26, 0.08, 0.07 × 2 and minority 0.16, 0.15 × 2, 0.08, 0.07 × 2, 0.00. These 5f orbitals are found without spin–orbit coupling, which would mix them, so the real states are combinations of them.", "The electrons with a U may settle in several states, and this is the lowest that a search found in this cell.", "The band gap is indirect, from the zone-boundary point k = (0.5, 0.5, −0.5) to the zone-boundary point k = (0.5, 0, 0). Both edges of the gap belong to the majority spin. The least direct gap within one spin lies at a point near k = (0.34, 0.04, 0.29). Here k is in the reciprocal axes of the conventional cell."]}, "run_times": {"relaxation_and_ground_state": ["The learned potential PET-OMat, first guess at the structure, which DFT may not use (12 atoms): 7 s on 4 vCPUs (Intel Xeon).", "r²SCAN+U single point, 9 runs (12 atoms): from 32 s (12 k-points, spin-polarised, light settings) to 84 s (24 k-points, spin-polarised) on 4 vCPUs (Intel Xeon), summing to 9.0 min.", "r²SCAN+U single point, 8 runs (spin-polarised): from 21 s (24 atoms, 12 k-points, light settings) to 66 s (12 atoms, 96 k-points) on 16 vCPUs (Intel Xeon), summing to 3.8 min.", "r²SCAN+U search for the lowest filling of the orbitals, 2 runs (12 atoms, spin-polarised, light settings): 38 s (8 k-points) and 2.4 min (6 k-points) on 4 vCPUs (Intel Xeon).", "r²SCAN+U relaxation, 4 runs (spin-polarised): from 69 s (12 atoms, 90 k-points, 2 steps) to 5.6 min (12 atoms, 36 k-points, 20 steps) on 16 vCPUs (Intel Xeon), summing to 9.3 min.", "r²SCAN+U single point with band energies, 3 runs (12 atoms, spin-polarised): from 31 s (24 k-points, bands at 15 k-points) to 2.5 min (90 k-points, bands at 55 k-points) on 16 vCPUs (Intel Xeon), summing to 4.4 min.", "r²SCAN+U+SOC single point with band energies, 2 runs (12 atoms, 24 k-points): 2.5 min (bands at 15 k-points) and 12 min (with a search for the band edges over many further k-points) on 16 vCPUs (Intel Xeon).", "Together these used 9.3 vCPU-hours."]}}